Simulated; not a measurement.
{"formula": "Ba2Ge2Te5", "space_group": "Pna2_1", "property": "surface energy and band edges", "of": {"face": "(0 1 0)", "termination": "Te, with Ge at 1.36 Å, Te at 1.56 Å, Ba at 1.70 Å, Ba at 2.10 Å and Te at 2.57 Å beneath it as cut"}, "method": {"name": "r²SCAN+rVV10 on a slab, with HSE06 for the band edges that are marked so", "program": "dft", "known_error": "In our tests on ten faces, ionisation energies were on average 0.4 eV off in HSE06 and 0.8 in r²SCAN, and up to 1.1 and 1.7 too low (MgO), and seven faces' affinities 0.3 and 0.4 eV off on average, and up to 0.9 and 1.2; the surface energy is untested."}, "notes": ["The cut isn't flat, but goes round some atoms.", "The cut breaks 10.4 Ba–Te (3.50 to 3.68 Å) and 1.5 Ge–Te (2.62 Å) bonds per nm², besides 1.5 Ba–Te (4.24 Å) contacts, for the two new faces together.", "The slab is bare and stoichiometric. A learned potential (PET-OMat) chose its cut and starting positions, from which r²SCAN+rVV10 relaxed it, with its middle held. A reconstruction may have been missed.", "The values leave out spin–orbit coupling.", "The remaining notes are on the crystal's structure and ground state.", "Without spin–orbit coupling, a narrow gap in r²SCAN+rVV10 of a compound of Sb, Te, Hg or Tl can be too wide as well as too narrow."], "caution": "Some of these results are doubtful; see the notes after them.", "structure": {"cell": {"a": 13.426, "b": 9.211, "c": 9.993}, "sites": [["Ba", "4a", 0.1658, 0.1044, 0], ["Ba", "4a", 0.181, 0.0613, 0.4829], ["Ge", "4a", 0.0223, 0.3213, 0.6901], ["Ge", "4a", 0.0634, 0.5246, 0.3563], ["Te", "4a", 0.0044, 0.9545, 0.2382], ["Te", "4a", 0.0551, 0.6774, 0.9483], ["Te", "4a", 0.0811, 0.7013, 0.5549], ["Te", "4a", 0.2116, 0.3766, 0.2624], ["Te", "4a", 0.2151, 0.3441, 0.7178]], "relaxed_in": "r²SCAN+rVV10", "starting_structure": "a calculated one from the Materials Project", "slab": {"atoms": 108, "thickness_A": 27.6, "surface_cell": {"a": 9.99, "b": 13.43, "gamma": 90.0}}}, "values": {"surface_energy_J_per_m2": 0.54, "ionisation_energy_eV": 4.82, "electron_affinity_eV": 3.85, "ionisation_energy_hse06_eV": 5.03, "electron_affinity_hse06_eV": 3.68, "gap_at_face_eV": 0.97, "tensile_surface_stress_averaged_over_directions_N_per_m": 0.0, "outer_atoms_move_out_from_slab_middle_A": {"Te": -0.01}}, "ground_state": {"method": "r²SCAN+rVV10", "program": "dft", "energy_above_hull_meV_per_atom": 0, "magnetic_order": "none"}, "notes_on_the_results": {"notes": ["The surface stress isn't converged with thickness: a thinner slab gives 0.3 N/m.", "Another cut of this face gives 0.46 J/m²."]}, "run_times": {"this_property": ["The learned potential PET-OMat, first guess at the structure, which DFT may not use (36 atoms): 12 s on 4 vCPUs (AMD EPYC).", "The learned potential PET-OMat, screening and relaxations of candidate slabs, 5 runs: from 60 s (at most 128 atoms, 1 face) to 5.3 min (at most 128 atoms, 13 faces) on 16 vCPUs, summing to 11 min.", "r²SCAN+rVV10 relaxation in a fixed cell, 11 runs (cell with vacuum): from 47 s (36 atoms, 4 k-points, 7 steps) to 16 min (108 atoms, 12 k-points, 9 steps) on 16 vCPUs, summing to 41 min.", "r²SCAN+rVV10 single point, 23 runs: from 15 s (36 atoms, 4 k-points, cell with vacuum) to 6.6 min (108 atoms, 30 k-points, cell with vacuum) on 16 vCPUs, summing to 39 min.", "r²SCAN+rVV10 single point, 2 runs (108 atoms, 30 k-points, cell with vacuum): 7.0 to 8.8 min each on 32 vCPUs (AMD EPYC).", "r²SCAN+rVV10 single point with band energies, 6 runs: from 12 s (36 atoms, 8 k-points, bands at 1 k-point) to 12 min (108 atoms, 6 k-points, bands at 12 k-points, cell with vacuum) on 16 vCPUs, summing to 30 min.", "HSE06 single point with band energies (36 atoms, 4 k-points, bands at 3 k-points): 50 s on 32 vCPUs (AMD EPYC).", "HSE06 single point, 5 runs (cell with vacuum): from 1.7 min (36 atoms, 4 k-points) to 17 min (72 atoms, 6 k-points) on 16 vCPUs, summing to 33 min.", "Together these used 50 vCPU-hours.", "These runs were for 6 cuts of its faces together."]}}